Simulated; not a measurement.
{"formula": "Ba7Sb3O2", "space_group": "I4/mmm", "property": "optical response and colour of a metal", "method": {"name": "r²SCAN+rVV10", "program": "dft", "known_error": "In our tests on 21 metals, its reflectance near 633 nm missed the measured one by 4 percentage points in the median, but by 19 to 28 in copper, TiN and AuAl₂, and in an earlier test by 38 in VN."}, "notes": ["The spectrum is that of independent particles, without local fields or spin–orbit coupling. The free electrons' damping isn't calculated, but taken as 0.1 eV. The transitions between bands are smeared by 0.1 eV, and their lifetimes, which would smooth peaks and dips, are left out.", "A reflectance is a flat surface's at normal incidence, and the colour is that of its mirror reflection in daylight. They and ε are means over polarisations. The film is free-standing and has that mean ε, and the sunlight is AM1.5G. The sphere is far smaller than the wavelength, and a value for a range is a mean over photon energy.", "The lowest plasmon is taken as the first energy at which ε₁ rises through zero with an ε₂ under 2, or under 5 if that zero is sharp. The strongest peak of energy loss can lie far higher."], "structure": {"cell": {"a": 5.317, "c": 28.766}, "sites": [["Ba", "2a", 0, 0, 0], ["Ba", "4e", 0, 0, 0.2005], ["Ba", "8g", 0, 0.5, 0.0954], ["Sb", "2b", 0, 0, 0.5], ["Sb", "4e", 0, 0, 0.3214], ["O", "4e", 0, 0, 0.0945]], "relaxed_in": "r²SCAN+rVV10", "starting_structure": "a calculated one from the Alexandria database"}, "values": {"unscreened_plasma_energy_of_free_electrons_eV": 1.84, "least_unscreened_plasma_energy_over_polarisations_eV": 1.26, "polarisation_of_plasmon_and_onset": "across c", "lowest_plasmon_eV": 1.03, "interband_onset_eV": null, "width_of_clear_window_above_plasmon_eV": 0.0, "reflectance_percent": {"450 nm": 31, "550 nm": 30, "633 nm": 27, "650 nm": 26}, "permittivity_at_633_nm": {"ε1": 9.1, "ε2": 3.4}, "interband_ε2": {"0.5 eV": 12, "0.75 eV": 5.2, "1 eV": 1.9, "1.25 eV": 0.85, "1.5 eV": 0.72, "2 eV": 3.7, "3 eV": 8.2, "5 eV": 5.7}, "colour_CIELAB": {"L*": 62, "a*": -4, "b*": -2, "C*": 5}, "sunlight_absorbed_by_an_opaque_piece_percent": 71, "daylight_through_a_10_nm_film_percent": 53, "width_of_hyperbolic_range_eV": 0.0, "absorption_of_a_small_sphere_in_water_um2_per_um3": {"400 to 700 nm": 9.9, "700 to 1350 nm": 4.8}, "mean_interband_ε2_from_800_to_2500_nm": 3.0}, "ground_state": {"method": "r²SCAN+rVV10", "program": "dft", "energy_above_hull_meV_per_atom": 17, "magnetic_order": "none"}, "notes_on_the_results": {"notes": ["The free electrons' plasma energy is 1.84 eV (2.1 across c and 1.3 along c). The plasmon is given for light polarised across c, where the crystal conducts best. With the transitions between bands, the lowest plasmon lies at 1.03 eV, where that polarisation's ε₁ rises through zero and ε₂, with the free electrons' part, is 1.5. By axis, the lowest plasmons are: 1.03 eV across c and none under 8 eV (a zero at 0.49 eV is too damped) along c.", "Up to 8 eV, the mean ε₂ of the transitions between bands has a local peak of 8.3 at 4.3 eV. For light polarised across c, the ε₂ of the transitions between bands is already over 1 at 0.3 eV, the lowest energy that is looked at, so no onset is given. But it falls under 1 higher up. Counting only energies below 5 eV, it stays there longest from 1.10 eV, and that stretch ends at 1.56 eV. It is over 1 at the plasmon, so no clear window, in which it would stay under 1, opens there.", "At 633 nm, depending on the polarisation, it reflects 26% across c and 30% along c, a contrast of 4 points.", "Between 0.5 and 5 eV, a small sphere of it in water absorbs with its most prominent peak at 0.89 eV, where its cross-section for each volume is 31 μm² per μm³ and ε is −3.1 + 2.2i for the polarisation that absorbs most. By 5 eV that cross-section has risen further, to 61. The sphere's plasmon needs ε₁ near −3.5 and a small ε₂.", "From 4.54 eV to 5.47 eV, ε₁ is negative for one polarisation and positive for another, and that is the widest of several such stretches. But to count as hyperbolic it has to be larger in size than ε₂ in both, and no such range is 0.05 eV wide. Within that stretch it comes nearest at 5.20 eV, where ε is −0.24 + 5.4i across c and 2.3 + 6.8i along c."]}, "run_times": {"this_property": ["r²SCAN+rVV10 single point with independent-particle optics (12 atoms, 144 k-points, 211 bands, k·p interpolation between the k-points): 1.7 min on 4 vCPUs (AMD EPYC)."]}}